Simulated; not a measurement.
{"formula": "Ag2CrF6", "space_group": "P-1", "property": "magnetic ground state among collinear orders", "method": {"name": "r²SCAN+U (U = 1 eV on Cr)", "program": "dft", "known_error": "On oxides and halides with a U in our tests, it told rightly whether a magnet has a net moment or is an antiferromagnet in 158 of 184, missed measured ordered moments by 0.3 μB on average, and gave an order to 10 of 11 that really have none. Its competing phases and elements may have used one too. Put on one zero, their energies agreed within 0.13 meV per atom in nine of ten, but about one magnetic run in fifty ended in another state."}, "notes": ["The moments are spins alone, and a site's is that within a sphere whose radius is about 0.4 of its atom's shortest bond.", "The polarisation is averaged over about 0.1 eV.", "With a U, an order of the d orbitals can distort a crystal far more than it really does."], "caution": "Some of these results are doubtful; see the notes after them.", "values": {"magnetic_order": "ferromagnetic", "kind_of_order_is_decided_in_this_method": false, "net_moment_μB_per_formula_unit": 2.0, "magnetisation_T": 0.19, "site_moments_μB": {"Ag": -0.09, "Cr": 1.84}, "spin_polarisation_at_fermi_level_percent": 100, "whole_band_gap_of_the_insulating_spin_eV": 2.83, "list_of_orders_from_another_structure_or_filling": [{"order": "parallel spins", "energy_meV_per_magnetic_atom": 0}, {"order": "spins opposed in none of the Cr–Cr pairs at 4.80 Å and all at 5.32 Å", "energy_meV_per_magnetic_atom": 0.5}, {"order": "spins opposed in all of the Cr–Cr pairs at 4.80 Å and all at 5.32 Å", "energy_meV_per_magnetic_atom": 1.4}, {"order": "spins opposed in all of the Cr–Cr pairs at 4.80 Å and half at 5.32 Å", "energy_meV_per_magnetic_atom": 2.2}]}, "structure": {"cell": {"a": 4.797, "b": 4.957, "c": 5.663, "alpha": 108.83, "beta": 105.2, "gamma": 94.33}, "sites": [["Ag", "2i", 0.3634, 0.3655, 0.6413], ["Cr", "1a", 0, 0, 0], ["F", "2i", 0.1062, 0.7606, 0.7243], ["F", "2i", 0.2471, 0.3113, 0.0097], ["F", "2i", 0.2963, 0.9447, 0.2527]], "relaxed_in": "r²SCAN+U (U = 1 eV on Cr)", "starting_structure": "a calculated one, made by putting other elements into a structure from the Materials Project or the Crystallography Open Database and relaxing it with the learned potential PET-OMat"}, "ground_state": {"method": "r²SCAN+U", "program": "dft", "energy_above_hull_meV_per_atom": 19}, "notes_on_the_results": {"notes": ["By their coarse meshes of k-points, the list's energies can be several meV off.", "The runs in the list of orders had another structure, spin state or filling of the orbitals than the ground state, so their energies don't measure the coupling of its spins.", "The crystal's relaxation began in space group P-31m with 9 atoms in the primitive cell, and didn't keep that symmetry.", "The magnetic order is undecided, since the lowest states are too close to rank with confidence. One of them has opposed spins and no net moment, and the values are for another.", "This is the lowest state found from 25 collinear starts. The list's distances and energies, per Cr, are from rougher runs with fewer k-points, on one structure from earlier in the search, far from the final one. With the two compared states relaxed and with the full k-points, the best other state (spins opposed in none of the pairs at 4.80 Å and half at 5.32 Å) lies 3.5 meV per Cr higher. The list leaves out further states, from +5.0 up.", "Parallel spins gain 56 meV per Cr by a distortion that changes the crystal's symmetry, to which an opposed order led, and the comparison allows for that.", "The electrons with a U may settle in several states, and this is the lowest that a search found in this cell. The orbitals with a U have less symmetry than the starting structure, and the atoms were free to follow.", "It is a half-metal, with its gap in the minority spin.", "The crystal comes out as a metal with its U, which suits insulators: a U favours moments, and an order of charges or orbitals that would open a gap can be missed."]}}